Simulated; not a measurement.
{"formula": "ZnS", "space_group": "P6_3mc", "property": "barrier to an ion's migration", "of": {"ion": "S", "charge": -2, "mechanism": "vacancy", "path": "the easiest"}, "method": {"name": "r²SCAN in a supercell, on paths from nudged elastic bands in the learned potential PET-MAD", "program": "The DFT code, with UPET 0.3.1 and ASE 3.30 for the paths", "known_error": "For doubly charged ions in crystals without moments we have compared only four barriers with measurements, which plain r²SCAN missed by 0.1 to 0.3 eV, three of them too low."}, "notes": ["The barrier is the least energy, above the lowest form of one isolated vacancy, at which the hops that were found join into an endless path. The energy to make the vacancy, its binding to other defects, and zero-point motion are left out.", "The supercell has 108 atoms and repeats every 11.4 Å, with the crystal's lattice held. The vacancy is made by removing S²⁻, against a uniform background charge, so no polaron goes with it.", "The potential's own figures come from structures that the learned potential PET-MAD relaxed and DFT didn't. The potential was trained on r²SCAN, and has no notion of charge.", "Within one search, any second potential only recalculates the energies, with no atom moved, and its figures aren't given here.", "An element's sites are numbered in the order in which the structure lists them.", "The search follows a limited number of forms and hops, and can miss a lower path.", "Fixed settings of the search for hops, unless a run says otherwise: BFGS relaxes the defect's forms to 0.015 eV/Å or for 150 steps, whichever comes first. Each hop is first relaxed halfway along, in up to 5 of the roomiest ways past the atoms in between. Only hops that may bear on a barrier, and a few more, get a band, by one of those ways. Another way gets one only if its middle lies below that band's top, so a lower way can be missed. A band starts with 5 to 9 images between its ends, and has springs of 1 eV/Å² and the improved tangent. FIRE moves it to 0.3 eV/Å or for 25 steps, and then, with its top image climbing and looser limits for the others, to 0.04 eV/Å or for 80 steps. A band that passes a resting place is split there. A top image that hasn't settled is then moved on its own, by BFGS. A hop is given up if its ends relax to other places, if over 0.12 eV/Å is left on its top image, or if an atom jumps over 2.2 Å between images. In a larger cell BFGS relaxes each form and saddle to 0.01 eV/Å or for 110 steps, with a saddle kept from moving along its band. Any band still running 120 minutes into the search is stopped, and so is any relaxation at 180 minutes.", "Fixed settings of DFT's correction of a hop: it takes up to 10 quasi-Newton steps, which start from the potential's force constants and move no atom over 0.2 Å. They end once the next is predicted to change the energy by under 0.02 eV, or 0.06 after the last that is allowed, and that change is added. A saddle whose first forces reach 0.15 eV/Å (rms) is also tested by a step off it, if any step is left.", "The remaining notes are on the crystal's structure and ground state.", "The gap in r²SCAN is typically 20 to 30% too narrow, by our tests."], "caution": "Some of these results are doubtful; see the notes after them.", "values": {"barrier_eV": 1.7, "path_crosses_the_crystal": "in the ab plane", "hops_calculated_in_DFT": [{"between": "S1 and S1", "length_Å": 3.81, "direction": "along a", "saddle_above_the_lowest_form_eV": 1.7}, {"between": "S2 and S1", "length_Å": 3.81, "direction": "along ⟨2 −2 1⟩", "saddle_above_the_lowest_form_eV": 1.71}, {"between": "S2 and S3", "length_Å": 3.81, "direction": "along ⟨2 −2 1⟩", "saddle_above_the_lowest_form_eV": 1.71}, {"between": "S1 and S3", "length_Å": 3.82, "direction": "along ⟨2 −2 1⟩", "saddle_above_the_lowest_form_eV": 1.85}, {"between": "S2 and S2", "length_Å": 3.81, "direction": "along a", "saddle_above_the_lowest_form_eV": 1.86}, {"between": "S3 and S3", "length_Å": 3.81, "direction": "along a", "saddle_above_the_lowest_form_eV": 1.87}], "energy_above_the_lowest_form_eV": {"S2": 0.0, "S1": 0.01, "S3": 0.04}, "neighbours_of_the_moving_ion": {"at_the_limiting_saddle": "3 Zn at 2.22 to 2.52 Å, 2 more Zn at 3.06 to 3.11 Å and 2 S at 3.14 to 3.51 Å", "nearest_other_atom_there": "Zn at 3.67 Å", "nearest_Zn_there_had_they_not_moved": "1.90 to 2.72 Å", "nearest_Zn_when_it_is_on_its_lattice_site": "4 at 2.33 Å"}, "by_the_learned_potential_alone": {"barrier_without_size_correction_eV": null, "energies_along_the_limiting_hop_without_size_correction_eV": [0.0, 0.2, 0.91, 0.64, 0.39, 1.43, 2.0, 1.42, 0.39, 0.61, 0.92, 0.29, 0.0], "limiting_hop_bows_by_Å": 0.6}}, "structure": {"cell": {"a": 3.81, "c": 18.689}, "sites": [["Zn", "2a", 0, 0, 0], ["Zn", "2b", "1/3", "2/3", 0.1668], ["Zn", "2b", "1/3", "2/3", 0.8332], ["S", "2a", 0, 0, 0.1251], ["S", "2b", "1/3", "2/3", 0.2916], ["S", "2b", "1/3", "2/3", 0.9581]], "relaxed_in": "r²SCAN", "starting_structure": "a calculated one from the Materials Project"}, "ground_state": {"method": "r²SCAN", "program": "dft", "energy_above_hull_meV_per_atom": 0, "magnetic_order": "none"}, "notes_on_the_results": {"notes": ["As the potential relaxes it in this supercell, without DFT, the vacancy is lowest at S1. It is 0.04 eV higher at S2 and 0.07 eV higher at S3. As DFT relaxed S1, an atom moved 1.1 Å, so its energy may be another form's. As DFT relaxed S2, an atom moved 1.2 Å, so its energy may be another form's. As DFT relaxed S3, an atom moved 1.1 Å, so its energy may be another form's.", "The potential's figures are counted from its own lowest form, which it puts 0.04 eV below the one that is lowest in r²SCAN.", "The barrier isn't corrected for the strain between the defect and its periodic copies, which is often worth 0.1 eV. The potential's correction, from a cell of 324 atoms (19.8 Å), wasn't applied, since its energies shift there against each other by up to 0.66 eV, which is more than strain would explain, so the cell's size may matter more than usual. By a sum over point charges, the charge's interaction with its copies makes the barrier too high by about 0.8 eV divided by the static permittivity, which wasn't calculated.", "In the potential, and before any correction for the cell's size, the limiting hop has a resting place on the way, 1.61 eV below the saddle.", "On the potential's vacancy and saddle, r²SCAN found forces of 0.07 eV/Å (rms). Relaxing them in r²SCAN moved atoms by up to 1.20 Å. That took 8 steps for the vacancy and 1 step for the saddle.", "Of 9 candidate hops, the potential has a finished band for 6. Those with no finished band include one from S2 to S3, of 5.39 Å, whose roughly relaxed middle lies at 4.52 eV.", "Joining hops into one network in all three directions takes 1.85 eV, by a calculation that rests partly on structures which only the potential relaxed.", "The potential's own barrier has no value, since the top of a hop that may decide the barrier changes from 2.00 to 1.35 eV between supercells of 108 and 324 atoms. Taken as they stand, its energies give 2.00 eV in this supercell."]}, "run_times": {"this_property": ["The learned potential PET-MAD, relaxations and nudged elastic bands for a vacancy's hops, then single points of the smaller cell in PET-OMat (107 atoms, at least 6 paths, minima and saddles relaxed again with 323 atoms): 14 min on 16 vCPUs (Intel Xeon).", "The learned potential PET-MAD, finite-difference Hessian to precondition DFT's steps, 9 runs (107 atoms): 81 to 95 s each on 4 vCPUs (Intel Xeon), summing to 13 min.", "r²SCAN single point, 39 runs (107 atoms, 1 k-point, charged cell): 14 to 30 s each on 16 vCPUs (AMD EPYC), summing to 13 min.", "Together these used 8.0 vCPU-hours."]}}